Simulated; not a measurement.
{"formula": "Na2U2O7", "space_group": "C2/m", "property": "refractive index and optical absorption", "method": {"name": "r²SCAN with spin–orbit coupling, by independent particles, with the shift that would give HSE06's gap without the coupling, and without excitons, local fields or phonons", "program": "dft", "known_error": "In our tests it missed 15 measured gaps of compounds of Tl, Pb or Bi by 0.4 eV on average, mostly too low, and eight refractive indices were 4% too high."}, "notes": ["Each transition is smeared by 0.1 eV, which limits how well an onset is placed.", "The onsets share the error of HSE06's gap.", "The remaining notes are on the crystal's structure and ground state.", "Where empty 5f levels set the gap, that in r²SCAN can be far narrower than a hybrid functional's, and we haven't tested it against measurement.", "With spin–orbit coupling a gap in r²SCAN is usually too narrow, so it needn't be nearer the real one than the gap without."], "caution": "Some of these results are doubtful; see the notes after them.", "values": {"refractive_index_at_long_wavelengths": 1.95, "electronic_permittivity": 3.81, "refractive_index_at_589_nm": 2.01, "refractive_index_at_589_nm_by_polarisation": {"along b": 1.99, "at 40° from a": 2.01, "at 18° from c": 2.03}, "birefringence_at_long_wavelengths": 0.06, "birefringence_at_589_nm": 0.043, "abbe_number": 21, "onset_of_direct_absorption_at_1_per_μm_eV": 3.51, "onset_above_band_gap_eV": 0.38, "onset_of_direct_absorption_at_10_per_μm_eV": 4.25, "direct_absorption_at_589_nm_per_μm": 0, "efficiency_of_an_ideal_solar_cell_0.5_μm_thick_by_direct_absorption_percent": 1.2}, "structure": {"cell": {"a": 12.808, "b": 7.806, "c": 6.902, "beta": 111.59}, "sites": [["Na", "2a", 0, 0, 0], ["Na", "2b", 0, 0.5, 0], ["Na", "4h", 0, 0.2452, 0.5], ["U", "4e", 0.25, 0.25, 0], ["U", "4i", 0.2593, 0, 0.5426], ["O", "4i", 0.1053, 0, 0.4487], ["O", "4i", 0.2889, 0, 0.8987], ["O", "4i", 0.4148, 0, 0.6324], ["O", "8j", 0.0954, 0.21, 0.8904], ["O", "8j", 0.243, 0.2957, 0.6809]], "relaxed_in": "r²SCAN", "starting_structure": "a calculated one from the Materials Project"}, "ground_state": {"method": "r²SCAN", "program": "dft", "energy_above_hull_meV_per_atom": 0, "magnetic_order": "none"}, "notes_on_the_results": {"notes": ["Every transition is moved up by 1.68 eV, which without the coupling would make the least direct gap 3.70 eV, as in HSE06. The coupling narrows r²SCAN's least direct gap by 0.36 eV, to 1.66 eV, which the shift makes 3.34 eV. It narrows r²SCAN's band gap by 0.50 eV, and the same change turns the 3.63 eV in HSE06 into 3.13 eV.", "Some polarisation reaches 1 per μm at 3.45 eV, and at 4.37 eV all of them do, a spread of 0.92 eV. The first polarisation lies along b and the last perpendicular to the bc plane, 90° apart.", "Up to 10 eV, the mean ε₂, smoothed by 0.1 eV, has peaks of 2.3 at 4.6 eV, 2.6 at 5.7 eV and 2.9 at 8.7 eV.", "Sunlight (AM1.5G) offers 1.3 mA/cm² above the band gap of 3.13 eV, of which a film 500 nm thick on a mirror, with no reflection at its front, absorbs 0.5 by direct transitions. With only the radiative loss of a perfect absorber with that gap, a film's efficiency would be 1.2%. That is as uncertain as the absorption near the edge.", "Without the coupling, by the same functional and shift, absorption would reach 1 per μm at 3.84 eV, which is 0.21 eV above its band gap of 3.63 eV; the spread between polarisations would be 0.91 eV; the index at 589 nm would be 2.01; the Abbe number would be 22.6; a film's efficiency would be 0.3%.", "With an empty 5f shell, the real absorption can begin far under HSE06's gap. UO₃'s begins about 1 eV under it (Wei et al., Chem. Sci. 16, 6744, 2025), and uranyl salts absorb from 2.5 eV (Skrodzki et al., Sci. Rep. 8, 11629, 2018), though our HSE06 gives UO₂F₂ a gap of 5.0 eV. The shift exceeds the unshifted direct gap with the coupling, so the strength of the absorption near the edge is uncertain. r²SCAN misplaces the f levels of uranium, so the transitions from or to them are unreliable.", "A uranyl group also absorbs light from about 2.5 eV (Skrodzki et al., 2018, Sci. Rep. 8, 11629), by an excitation within the group, which a band gap leaves out.", "The remaining notes are on the crystal's structure and ground state.", "The crystal's relaxation began in space group P2_1/c with 44 atoms in the primitive cell, and ended within 0.03 Å of the higher symmetry of space group C2/m."]}, "run_times": {"this_property": ["r²SCAN single point (22 atoms, 30 k-points): 23 s on 4 vCPUs (Intel Xeon).", "HSE06 single point with band energies (22 atoms, 30 k-points, bands at 4 k-points): 2.0 min on 16 vCPUs (Intel Xeon).", "r²SCAN+SOC single point with band energies (22 atoms, 30 k-points, with a search for the band edges over many further k-points): 27 s on 16 vCPUs (Intel Xeon).", "r²SCAN+SOC single point with independent-particle optics (22 atoms, 105 k-points, 840-point k-mesh for the optics, 232 empty bands): 68 min on 32 vCPUs (Intel Xeon).", "r²SCAN single point with independent-particle optics (22 atoms, 105 k-points, 840-point k-mesh for the optics, 204 bands): 95 s on 16 vCPUs (AMD EPYC).", "r²SCAN single point with independent-particle optics (22 atoms, 60 k-points, 204 bands, k·p interpolation between the k-points): 3.1 min on 4 vCPUs (Intel Xeon).", "Together these used 38 vCPU-hours."]}}